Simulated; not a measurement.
{"series": "Core levels after adsorption of the compounds MCl4 on amorphous HfO₂ with 6.7 OH per nm²", "what_changes": "the central atom M", "about": "These values are gathered from the members' own records, and the series may have further members that aren't given here. A pair of members is compared in the methods that have both. The methods disagree on it if two put it in opposite orders, each by more than any stated margin, and it's otherwise too close to tell if one is within that margin. Signs are counted likewise. A percentage is null where the mean size is within the margin. Agreement between methods doesn't show that they're right.", "quantities": [{"quantity": "shift of the named atom's line from the free molecule's, in eV", "methods_and_checks": ["Plane-wave PAW DFT in VASP 6.6.1, as the difference of total energies with and without a core hole, corrected on a surface for the hole's periodic images. Each functional takes the same structure, which r²SCAN+rVV10 in our DFT code relaxed, mostly from a learned potential's proposal. Each element's binding energies are tied to one measured line, so the functionals' agreement on their size shows little, and it's their changes between members that test them. The runs have a frozen core, and on our test molecules r²SCAN's 2p shifts of Al, Si, P and S were on average 6 to 7% larger than all-electron PySCF's, by up to 0.6 eV, and some metals' were off by as large a share or more. A small shift whose initial- and final-state parts nearly cancel can be off by a larger one. A member with unlike atoms of an element gives the sort that its note names. Unless the quantity names an element, that atom can be of another element from one member to the next, as the one that binds comes first. Outside metals each face has its own zero, its vacuum level, so a change of binding energy between faces includes that of their potentials, and spectra wouldn't show it as it stands. Members can differ in their site and coverage, and their own records have the known errors."], "members": [{"member": "SiCl4", "note": "2p3/2 of Si in SiCl4, bonded to 4 Cl, and to 2 O of the surface; counted from free SiCl4's Si bonded to 4 Cl; its sort is unchecked against measurements", "r²SCAN": -2.49, "HSE06": -2.45, "PBEsol": -2.55}, {"member": "TiCl4", "note": "2p3/2 of Ti in TiCl4, bonded to 4 Cl, and to O of the surface; counted from free TiCl4's Ti bonded to 4 Cl; its sort is unchecked against measurements", "r²SCAN": -2.92, "HSE06": -2.87, "PBEsol": -2.91}, {"member": "GeCl4", "note": "3d5/2 of Ge in GeCl4, bonded to 4 Cl, and to 2 O of the surface; counted from free GeCl4's Ge bonded to 4 Cl; its sort is unchecked against measurements", "r²SCAN": -2.92, "HSE06": -2.84, "PBEsol": -2.96}, {"member": "ZrCl4", "note": "3d5/2 of Zr in ZrCl4, bonded to 4 Cl, and to 2 O of the surface; counted from free ZrCl4's Zr bonded to 4 Cl; its sort is unchecked against measurements", "r²SCAN": -2.59, "HSE06": -2.55, "PBEsol": -2.61}, {"member": "SnCl4", "note": "3d5/2 of Sn in SnCl4, bonded to 4 Cl, and to 2 O of the surface; counted from free SnCl4's Sn bonded to 4 Cl; its sort is unchecked against measurements", "r²SCAN": -3.03, "HSE06": -2.97, "PBEsol": -3.05}, {"member": "HfCl4", "note": "4f7/2 of Hf in HfCl4, bonded to 4 Cl, and to 2 O of the surface; counted from free HfCl4's Hf bonded to 4 Cl; its sort is unchecked against measurements", "r²SCAN": -2.5, "HSE06": -2.46, "PBEsol": -2.58}], "agreement": {"margin": 0.1, "all methods": {"on_each_member's_sign": {"agree": 6, "disagree": 0}, "on_each_pair's_order": {"agree": 9, "disagree": 0, "too_close_to_tell": 6}}, "HSE06 against r²SCAN": {"on_each_member's_sign": {"agree": 6, "disagree": 0}, "on_each_pair's_order": {"agree": 10, "disagree": 0, "too_close_to_tell": 5}, "mean_difference": 0.0517, "mean_absolute_difference_as_percent_of_the_mean_size": 1.9, "mean_absolute_difference_in_changes_between_members_as_percent_of_their_mean_size": 6.3}, "PBEsol against r²SCAN": {"on_each_member's_sign": {"agree": 6, "disagree": 0}, "on_each_pair's_order": {"agree": 10, "disagree": 0, "too_close_to_tell": 5}, "mean_difference": -0.035, "mean_absolute_difference_as_percent_of_the_mean_size": 1.4, "mean_absolute_difference_in_changes_between_members_as_percent_of_their_mean_size": 13.8}}}, {"quantity": "Cl 2p3/2 binding energy from the clean face's vacuum level, in eV", "methods_and_checks": ["Plane-wave PAW DFT in VASP 6.6.1, as the difference of total energies with and without a core hole, corrected on a surface for the hole's periodic images. Each functional takes the same structure, which r²SCAN+rVV10 in our DFT code relaxed, mostly from a learned potential's proposal. Each element's binding energies are tied to one measured line, so the functionals' agreement on their size shows little, and it's their changes between members that test them. The runs have a frozen core, and on our test molecules r²SCAN's 2p shifts of Al, Si, P and S were on average 6 to 7% larger than all-electron PySCF's, by up to 0.6 eV, and some metals' were off by as large a share or more. A small shift whose initial- and final-state parts nearly cancel can be off by a larger one. A member with unlike atoms of an element gives the sort that its note names. Unless the quantity names an element, that atom can be of another element from one member to the next, as the one that binds comes first. Outside metals each face has its own zero, its vacuum level, so a change of binding energy between faces includes that of their potentials, and spectra wouldn't show it as it stands. Members can differ in their site and coverage, and their own records have the known errors."], "members": [{"member": "SiCl4", "note": "2p3/2 of Cl in SiCl4, bonded to Si, and to Hf of the surface; its sort is unchecked against measurements", "r²SCAN": 203.11, "HSE06": 203.13, "PBEsol": 203.12}, {"member": "TiCl4", "note": "2p3/2 of Cl in TiCl4, bonded to Ti, and to Hf of the surface; its sort is unchecked against measurements", "r²SCAN": 203.17, "HSE06": 203.23, "PBEsol": 203.16}, {"member": "GeCl4", "note": "2p3/2 of Cl in GeCl4, bonded to Ge, and to Hf of the surface; its sort is unchecked against measurements", "r²SCAN": 203.1, "HSE06": 203.12, "PBEsol": 203.09}, {"member": "ZrCl4", "note": "2p3/2 of Cl in ZrCl4, bonded to Zr, and to Hf of the surface; the mean of 1 at 203.01 and 1 at 203.37 in r²SCAN; its sort is unchecked against measurements", "r²SCAN": 203.19, "HSE06": 203.24, "PBEsol": 203.21}, {"member": "SnCl4", "note": "2p3/2 of Cl in SnCl4, bonded to Sn, and to Hf of the surface; its sort is unchecked against measurements", "r²SCAN": 203.21, "HSE06": 203.23, "PBEsol": 203.19}, {"member": "HfCl4", "note": "2p3/2 of Cl in HfCl4, bonded to Hf, and to Hf of the surface; its sort is unchecked against measurements", "r²SCAN": 203.19, "HSE06": 203.23, "PBEsol": 203.18}], "agreement": {"margin": 0.1, "all methods": {"on_each_member's_sign": {"agree": 6, "disagree": 0}, "on_each_pair's_order": {"agree": 0, "disagree": 0, "too_close_to_tell": 15}}, "HSE06 against r²SCAN": {"on_each_member's_sign": {"agree": 6, "disagree": 0}, "on_each_pair's_order": {"agree": 1, "disagree": 0, "too_close_to_tell": 14}, "mean_difference": 0.035, "mean_absolute_difference_as_percent_of_the_mean_size": 0.0, "mean_absolute_difference_in_changes_between_members_as_percent_of_their_mean_size": null}, "PBEsol against r²SCAN": {"on_each_member's_sign": {"agree": 6, "disagree": 0}, "on_each_pair's_order": {"agree": 0, "disagree": 0, "too_close_to_tell": 15}, "mean_difference": -0.00333, "mean_absolute_difference_as_percent_of_the_mean_size": 0.0, "mean_absolute_difference_in_changes_between_members_as_percent_of_their_mean_size": null}}}, {"quantity": "shift from the substrate's own line, of a surface atom that the species has changed, in eV", "methods_and_checks": ["Plane-wave PAW DFT in VASP 6.6.1, as the difference of total energies with and without a core hole, corrected on a surface for the hole's periodic images. Each functional takes the same structure, which r²SCAN+rVV10 in our DFT code relaxed, mostly from a learned potential's proposal. Each element's binding energies are tied to one measured line, so the functionals' agreement on their size shows little, and it's their changes between members that test them. The runs have a frozen core, and on our test molecules r²SCAN's 2p shifts of Al, Si, P and S were on average 6 to 7% larger than all-electron PySCF's, by up to 0.6 eV, and some metals' were off by as large a share or more. A small shift whose initial- and final-state parts nearly cancel can be off by a larger one. A member with unlike atoms of an element gives the sort that its note names. Unless the quantity names an element, that atom can be of another element from one member to the next, as the one that binds comes first. Outside metals each face has its own zero, its vacuum level, so a change of binding energy between faces includes that of their potentials, and spectra wouldn't show it as it stands. Members can differ in their site and coverage, and their own records have the known errors."], "members": [{"member": "SiCl4", "note": "4f7/2 of surface Hf bonded to 6 O, and to Cl of the species; its sort is unchecked against measurements", "r²SCAN": 0.56, "HSE06": 0.6, "PBEsol": 0.51}, {"member": "TiCl4", "note": "4f7/2 of surface Hf bonded to 6 O, and to Cl of the species; its sort is unchecked against measurements", "r²SCAN": 0.75, "HSE06": 0.8, "PBEsol": 0.68}, {"member": "GeCl4", "note": "4f7/2 of surface Hf bonded to 6 O, and to Cl of the species; its sort is unchecked against measurements", "r²SCAN": 0.56, "HSE06": 0.59, "PBEsol": 0.5}, {"member": "ZrCl4", "note": "4f7/2 of surface Hf bonded to 6 O, and to Cl of the species; its sort is unchecked against measurements", "r²SCAN": 0.17, "HSE06": 0.19, "PBEsol": 0.14}, {"member": "SnCl4", "note": "4f7/2 of surface Hf bonded to 6 O, and to Cl of the species; its sort is unchecked against measurements", "r²SCAN": 0.57, "HSE06": 0.6, "PBEsol": 0.51}, {"member": "HfCl4", "note": "4f7/2 of surface Hf bonded to 6 O, and to Cl of the species; its sort is unchecked against measurements", "r²SCAN": 0.56, "HSE06": 0.59, "PBEsol": 0.5}], "agreement": {"margin": 0.1, "all methods": {"on_each_member's_sign": {"agree": 6, "disagree": 0}, "on_each_pair's_order": {"agree": 9, "disagree": 0, "too_close_to_tell": 6}}, "HSE06 against r²SCAN": {"on_each_member's_sign": {"agree": 6, "disagree": 0}, "on_each_pair's_order": {"agree": 9, "disagree": 0, "too_close_to_tell": 6}, "mean_difference": 0.0333, "mean_absolute_difference_as_percent_of_the_mean_size": 6.3, "mean_absolute_difference_in_changes_between_members_as_percent_of_their_mean_size": 6.1}, "PBEsol against r²SCAN": {"on_each_member's_sign": {"agree": 6, "disagree": 0}, "on_each_pair's_order": {"agree": 9, "disagree": 0, "too_close_to_tell": 6}, "mean_difference": -0.055, "mean_absolute_difference_as_percent_of_the_mean_size": 10.4, "mean_absolute_difference_in_changes_between_members_as_percent_of_their_mean_size": 7.8}}}]}